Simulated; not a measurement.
{"material": "amorphous C₅₃Si₂₅H₁₆N₆ at 2.309 g/cm³", "family": "covalent amorphous films", "design": {"base": "C", "second": "Si", "second_percent": 25, "third": "H", "third_percent": 16, "fourth": "N", "fourth_percent": 6, "packing": 86}, "nominal_atomic_percent": {"C": 53.0, "H": 16.0, "N": 6.0, "Si": 25.0}, "method": "One cell of this glass, which learned potentials quenched from the melt and DFT then relaxed. One cell's values scatter about the glass's. Springs hindered gas molecules from forming while it was hot, and where there is Si they also hinder any O from bonding to C or H. The density is an input. So fast a quench leaves far more dangling bonds than a real film has, and the composition may really crystallise or unmix. VASP then calculated the cells in r²SCAN+rVV10 at one k-point, without spin. A cell counts as relaxed if no force is over 0.15 eV/Å. A learned potential proposes how the ions follow a strain or a field, and directions in which it slides are pinned. That can leave one cell's modulus a fifth too high. The moduli are Voigt's averages, an upper bound. Neighbours are counted within 0.4 Å of the sum of their covalent radii but not across four-membered rings, and their means are over the atoms other than hydrogen. The mean bond length averages each kind of bond's median, and leaves out bonds to hydrogen. The formation energy is from the elements' crystals and molecules, whose runs had their own cutoff and k-meshes, with no correction. The electrons' responses are plain r²SCAN's. The spectrum is of independent electrons on a finer mesh, with the empty bands raised by HSE06's shift. The index is at 633 nm, from ε∞ in a finite field, with that spectrum's dispersion. A defect's absorption can pull a cell's index below √ε∞.", "check_against_measurements": {"summary": "Against measurements on deposited films, at their measured densities, this method's mean error, and its root-mean-square error in a change, were: Young's modulus 15% high and 31% (9 cases, and 4 with no value); index 31% high and 76% (10 cases, and 7 with no value); dielectric constant κ 4% low and 23% (13 cases, and 1 with no value). Over amorphous materials of all sorts, they were 1% high and 2% for 50 bond lengths, and 1% high and 13% for 53 coordination numbers. The index did no better than predicting no change. No formation energy or thermal conductivity was compared.", "properties": {"Young's modulus": {"bar": "missed, with an error in a change of 31%, against a bar of 22% and 143% for predicting no change", "least_change_taken_as_resolved": "37%"}, "dielectric constant κ": {"bar": "missed, with an error in a change of 23%, against a bar of 15% and 40% for predicting no change", "least_change_taken_as_resolved": "27%"}, "mean bond length": {"bar": "missed, with an error in a change of 2.7% among films, against a bar of 2% and 22% for predicting no change", "least_change_taken_as_resolved": "4%"}, "mean coordination number": {"bar": "missed, with an error in a change of 13% (15% among films), against a bar of 10% and 69% for predicting no change", "least_change_taken_as_resolved": "17%"}}, "failed": {"refractive index": "an error in a change of 76%, against a bar of 3.5% and 18% for predicting no change"}}, "atoms_in_the_cell": {"C": 59, "H": 18, "N": 6, "Si": 28}, "density_g_per_cm3": 2.309, "youngs_modulus_gpa": 198.322, "mean_coordination": 3.527, "mean_bond_length_angstrom": 1.762, "formation_energy_ev_per_atom": 0.168, "pressure_gpa": -6.291, "bulk_modulus_gpa": 107.073, "shear_modulus_gpa": 83.238, "failures": [], "structure_from_the_learned_potential": {"cubic_cell_side_angstrom": 10.473, "positions_angstrom": {"C": [[8.618, 3.634, 6.933], [4.61, 3.928, 9.321], [3.927, 4.897, 10.175], [4.788, 4.303, 7.942], [1.597, 0.615, 8.153], [0.834, 10.44, 10.236], [2.697, 7.866, 5.697], [7.033, 9.673, 4.158], [3.55, 5.418, 5.928], [3.759, 7.493, 0.011], [8.837, 2.072, 0.126], [4.659, 5.83, 4.82], [2.249, 0.298, 10.335], [9.892, 6.612, 7.487], [0.455, 0.164, 8.873], [3.547, 4.409, 1.008], [7.556, 6.822, 9.364], [2.261, 6.859, 1.83], [0.427, 4.468, 9.092], [7.915, 5.39, 9.322], [4.109, 3.243, 1.5], [3.34, 9.033, 2.002], [2.692, 0.617, 9.04], [7.852, 9.563, 7.974], [6.636, 1.221, 6.335], [0.227, 0.072, 2.757], [3.774, 6.28, 9.675], [10.294, 6.311, 6.124], [3.815, 6.488, 8.258], [8.261, 6.886, 3.305], [9.903, 8.723, 5.256], [1.138, 5.813, 5.821], [5.087, 2.75, 4.265], [10.326, 3.141, 1.791], [7.502, 7.732, 2.55], [3.012, 8.987, 3.396], [7.47, 6.644, 6.251], [3.324, 7.947, 4.3], [4.272, 6.953, 3.971], [3.208, 7.796, 1.246], [8.331, 1.564, 9.286], [9.977, 2.791, 0.356], [0.886, 6.822, 1.684], [2.384, 6.415, 5.876], [8.161, 1.585, 1.446], [6.716, 4.353, 2.42], [0.527, 3.127, 9.798], [5.126, 2.64, 9.834], [0.539, 5.442, 2.028], [0.011, 7.755, 0.906], [6.044, 1.768, 3.527], [5.822, 3.703, 7.128], [6.469, 8.982, 5.167], [5.642, 1.537, 8.976], [4.027, 5.374, 7.405], [9.938, 4.589, 2.115], [9.159, 1.512, 4.558], [5.029, 2.42, 0.779], [7.08, 9.153, 2.72]], "H": [[4.782, 7.058, 3.021], [8.039, 7.426, 10.15], [5.468, 0.865, 3.284], [9.487, 7.317, 0.883], [1.512, 3.05, 10.262], [7.112, 4.702, 9.58], [0.285, 6.814, 8.126], [0.521, 2.351, 9.042], [6.042, 9.197, 2.344], [0.939, 3.09, 1.871], [1.241, 4.536, 8.364], [1.097, 8.832, 7.464], [7.124, 7.343, 1.598], [6.48, 6.985, 9.478], [6.114, 4.951, 1.722], [0.575, 5.292, 9.795], [4.23, 8.333, 9.972], [0.37, 7.73, 10.34]], "N": [[4.834, 9.597, 7.564], [1.113, 2.778, 5.975], [3.673, 1.556, 6.663], [1.381, 0.089, 5.293], [2.457, 3.988, 3.649], [2.948, 1.181, 2.837]], "Si": [[7.941, 10.17, 1.192], [10.068, 10.314, 4.498], [1.095, 8.854, 6.004], [7.237, 4.695, 6.175], [4.145, 8.043, 7.097], [7.064, 0.194, 9.502], [6.6, 2.48, 1.922], [3.384, 0.309, 1.34], [1.957, 0.01, 3.585], [5.917, 4.446, 4.204], [3.573, 2.746, 3.191], [4.233, 0.681, 8.124], [2.321, 5.066, 2.251], [7.11, 2.413, 7.8], [9.769, 2.343, 6.184], [8.325, 5.212, 2.561], [9.624, 1.693, 2.719], [5.819, 7.285, 5.676], [1.952, 1.341, 6.499], [9.279, 4.842, 8.251], [8.936, 7.187, 5.057], [10.291, 9.66, 1.136], [6.43, 9.921, 6.801], [1.96, 4.211, 5.328], [5.112, 2.29, 6.052], [8.204, 7.59, 7.778], [9.304, 0.497, 8.065], [7.356, 1.014, 4.654]]}}, "structure_relaxed_by_dft": {"cubic_cell_side_angstrom": 10.473, "positions_angstrom": {"C": [[8.595, 3.676, 7.094], [4.585, 3.885, 9.345], [3.939, 4.885, 10.201], [4.782, 4.275, 7.973], [1.598, 0.589, 8.141], [0.854, 10.456, 10.246], [2.7, 7.86, 5.683], [7.049, 9.671, 4.137], [3.567, 5.412, 5.944], [3.83, 7.5, 0.049], [8.824, 2.045, 0.132], [4.692, 5.836, 4.827], [2.254, 0.347, 10.346], [9.846, 6.589, 7.537], [0.463, 0.143, 8.878], [3.544, 4.402, 1.041], [7.569, 6.919, 9.494], [2.3, 6.893, 1.837], [0.477, 4.481, 9.174], [8.034, 5.511, 9.969], [4.017, 3.203, 1.514], [3.418, 9.093, 2.006], [2.693, 0.658, 9.036], [7.854, 9.534, 7.974], [6.643, 1.219, 6.342], [0.215, 0.077, 2.765], [3.829, 6.261, 9.708], [10.264, 6.289, 6.163], [3.855, 6.471, 8.281], [8.221, 6.804, 3.048], [9.937, 8.622, 5.179], [1.136, 5.819, 5.905], [5.103, 2.778, 4.257], [10.354, 3.136, 1.783], [7.44, 7.75, 2.442], [3.082, 9.034, 3.389], [7.462, 6.626, 6.241], [3.328, 7.925, 4.28], [4.23, 6.918, 3.939], [3.267, 7.836, 1.258], [8.296, 1.516, 9.288], [9.976, 2.745, 0.348], [0.934, 6.842, 1.636], [2.382, 6.409, 5.891], [8.131, 1.565, 1.441], [6.704, 4.334, 2.283], [0.514, 3.087, 9.776], [5.026, 2.541, 9.845], [0.56, 5.449, 1.994], [0.101, 7.789, 0.836], [6.024, 1.752, 3.526], [5.814, 3.694, 7.139], [6.463, 8.967, 5.139], [5.624, 1.524, 8.979], [4.021, 5.355, 7.422], [9.977, 4.599, 1.96], [9.162, 1.522, 4.597], [4.835, 2.232, 0.795], [7.05, 9.178, 2.692]], "H": [[4.742, 7.021, 2.982], [7.985, 7.71, 10.136], [5.444, 0.836, 3.327], [9.581, 7.354, 0.713], [1.511, 2.884, 10.186], [7.166, 4.833, 9.897], [0.239, 6.819, 8.173], [0.39, 2.386, 8.952], [5.996, 9.259, 2.358], [0.97, 3.048, 1.857], [1.234, 4.55, 8.381], [1.069, 8.763, 7.459], [7.014, 7.462, 1.469], [6.479, 7.048, 9.577], [5.94, 4.843, 1.668], [0.711, 5.266, 9.904], [4.376, 8.31, 10.024], [0.549, 7.834, 10.302]], "N": [[4.847, 9.581, 7.545], [1.095, 2.781, 6.016], [3.673, 1.528, 6.611], [1.357, 0.072, 5.287], [2.444, 4.029, 3.696], [2.924, 1.217, 2.851]], "Si": [[7.948, 10.15, 1.197], [10.057, 10.29, 4.504], [1.11, 8.837, 5.993], [7.238, 4.686, 6.193], [4.151, 8.03, 7.093], [7.048, 0.13, 9.524], [6.545, 2.454, 1.897], [3.416, 0.452, 1.309], [1.957, 0.015, 3.583], [5.992, 4.458, 4.135], [3.549, 2.772, 3.237], [4.214, 0.665, 8.088], [2.337, 5.108, 2.283], [7.118, 2.4, 7.831], [9.744, 2.359, 6.258], [8.272, 5.299, 1.758], [9.616, 1.705, 2.738], [5.829, 7.287, 5.657], [1.942, 1.323, 6.503], [9.27, 4.884, 8.498], [8.91, 7.105, 4.937], [10.32, 9.67, 1.141], [6.454, 9.906, 6.785], [1.96, 4.201, 5.372], [5.117, 2.294, 6.039], [8.156, 7.553, 7.802], [9.306, 0.475, 8.075], [7.359, 1.014, 4.648]]}}, "run_times": ["melt and quenches on learned NEPs in LAMMPS, and an anneal on PET-MAD-S 1.6, 6 runs (109 to 117 atoms): 5,105 to 5,823 s each on 4 vCPUs (AMD EPYC).", "r²SCAN+rVV10 relaxation in VASP, 6 runs (109 to 117 atoms): 266 to 662 s each on 16 vCPUs (AMD EPYC, Intel Xeon).", "r²SCAN response to a field in VASP, with no result, 2 runs: 74 to 75 s each on 16 vCPUs (AMD EPYC).", "r²SCAN+rVV10 elastic constants in VASP, 6 runs (109 to 117 atoms): 655 to 1,419 s each on 16 vCPUs (AMD EPYC).", "HSE06 levels in VASP, 4 runs (111 to 117 atoms): 63 to 109 s each on 16 vCPUs (AMD EPYC, Intel Xeon).", "r²SCAN optical spectrum in VASP, 4 runs (111 to 117 atoms): 293 to 510 s each on 16 vCPUs (AMD EPYC, Intel Xeon).", "r²SCAN response to a field in VASP, 2 runs (111 to 116 atoms): 1,230 to 2,796 s each on 16 vCPUs (AMD EPYC, Intel Xeon).", "r²SCAN+rVV10 force constants in VASP, 2 runs (111 to 116 atoms): 684 to 894 s each on 16 vCPUs (AMD EPYC)."]}